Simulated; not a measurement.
{"formula": "Al2O3", "space_group": "C2/m", "property": "point defect", "of": {"defect": "N on O's site", "site": ["O", "4i", 0.4952, 0, 0.7573]}, "method": {"name": "r²SCAN supercell at one k-point, searched from several starting structures in PBEsol, relaxed in VASP, given its energies by single points in our DFT code, corrected for its size, and set against HSE06's band edges, with VASP's changes of energy in a larger supercell of 190 atoms", "program": "VASP 6.6.1 for the supercells' structures, with our DFT code for their energies, our DFT code for the band edges and the permittivity, and pydefect 0.10.1 for the correction", "known_error": "Twenty-four acceptors' levels were 0.26 eV from measured ones on average, and mostly too deep; formation energies were 0.5 eV off for Schottky and Frenkel pairs, nearly all in halides, and a like calculation of neutral oxygen vacancies was 0.8 eV off; those tests had no larger supercell, with which 21 acceptors' error fell from 0.22 to 0.16 eV. All those tests but the oxygen vacancies' had VASP's energies for the supercells, and not our DFT code's. The cells weren't relaxed again in our DFT code, which would usually change the energies only slightly. A capture's relaxation and emission peak are more sensitive to that."}, "notes": ["Only the nearest neighbours are listed, so longer bonds may be left out. An element's sites are numbered in the order in which the structure lists them. HSE06 often makes so wide a gap too narrow, by a few tenths of an eV or, in the widest, by over 2 eV, so levels may lie further from one edge or both than is given, and one just inside the true gap may be missed. The edges' error also passes into the formation energies of charged states, and of those with a shallow or localised carrier.", "The remaining notes are on the crystal's structure and ground state.", "A real form can lie above another if it is made at high pressure or temperature. DFT can also misrank two forms, as r²SCAN puts rutile above anatase, and hcp Co above bcc.", "The gap in r²SCAN is typically 20 to 30% too narrow, by our tests."], "structure": {"cell": {"a": 11.809, "b": 2.91, "c": 5.62, "beta": 104.05}, "sites": [["Al", "4i", 0.0904, 0, 0.2957], ["Al", "4i", 0.342, 0, 0.1828], ["O", "4i", 0.1606, 0, 0.6089], ["O", "4i", 0.1735, 0, 0.067], ["O", "4i", 0.4952, 0, 0.7573]], "relaxed_in": "r²SCAN", "starting_structure": "a measured one from the Crystallography Open Database"}, "values": {"host_band_gap_eV": 6.56, "stable_charges": [1, 0, -1], "transition_levels": [{"charges": "+1/0", "above_valence_band_eV": 1.17, "below_conduction_band_eV": 5.39}, {"charges": "0/-1", "above_valence_band_eV": 3.42, "below_conduction_band_eV": 3.14}], "formation_energy_with_fermi_level_at_valence_band_top_eV": {"+1": 1.03, "0": 2.2, "-1": 5.62}, "formation_energy_with_fermi_level_in_mid_gap_eV": 2.2, "growth_for_these_energies": {"favours_the_defect": "most", "chemical_potentials_from_elements_at_0_K_eV": {"N": -1.03, "O": -3.99}, "in_equilibrium_with": ["N₂ gas at 1000 K and 1 bar", "solid AlN from the Materials Project"]}, "unpaired_electrons": {"+1": 0, "0": 1, "-1": 0}, "capture_of_a_carrier": {"charge_before": -1, "captures": "hole", "zero_phonon_line_eV": 3.42, "relaxation_energy_eV": 1.24, "mean_phonon_energy_meV": 84, "huang_rhys_factor": 14.8, "classical_barrier_to_nonradiative_capture_eV": 0.96, "emission_peak_if_radiative_eV": 2.18, "emission_width_at_300_K_eV": 0.79}}, "ground_state": {"method": "r²SCAN", "program": "our DFT code", "energy_above_hull_meV_per_atom": 21, "magnetic_order": "none"}, "notes_on_the_results": {"notes": ["Charges from +1 to −1 were calculated, in a supercell of 100 atoms whose images lie 10.2 Å apart. There, at one mean-value k-point, away from Γ, VASP relaxed 67 defect structures with PBEsol, and then, with r²SCAN, the best at each charge that the defect held. A relaxation stops, often at its first step in the second functional, once it is predicted to gain under 4 meV more in the first or 8 meV in the second, and that gain is counted. One that runs out of steps may have up to 50 meV left. The size correction (after Kumagai and Oba) uses a static permittivity of 8.0 to 8.5 by axis. Each of three sites of O had its own search through the charges. The numbers here are for the site O3, on which the defect costs least in r²SCAN, to within 0.05 eV, at a charge of 0.", "Aligned by the mean electrostatic potential, HSE06's valence-band top lies 0.91 eV below r²SCAN's, and its conduction-band bottom 0.09 eV above r²SCAN's, whose gap is 5.56 eV with the supercell's settings. Unless it is said below, a deep level stays put while those edges move, so its depth changes by that edge's shift.", "The formation energies and levels are from single points in our DFT code with r²SCAN, at the same k-point, on the structures that VASP relaxed: the perfect cell's and the defect's at charges of +1, 0 and −1. The elements' energies are our DFT code's too, as the chemical potentials are. The structures, the spins, the orbitals that decide which states count, the changes in the larger supercell and the relaxation that follows a capture are VASP's. So are r²SCAN's own gap and band edges above, and the energy by which the perfect crystal traps a carrier, which therefore compares only roughly with the energies here. Any other structure's energy is VASP's, plus the two codes' difference at the nearest of those charges.", "With r²SCAN, VASP also relaxed the states that are stable or nearly so in a larger supercell, of 190 atoms whose images lie 12.9 Å apart, and corrected them likewise. That changed their energies by 0.00 eV at +1, 0.00 eV at 0 and −0.01 eV at −1. The results include those changes, while the structures, the relaxation that follows a capture and any other state's energy are the first cell's. Counting from the valence-band top, the first cell alone gave (+1/0) at 1.17 eV; (0/−1) at 3.43 eV.", "At a charge of −1, it has 3 Al at 1.74 to 1.80 Å, where O had 3 Al at 1.75 to 1.87 Å. At a charge of 0, with one unpaired electron and 76% of the atoms' spin on one N, it has 3 Al at 1.82 to 1.89 Å, where O had 3 Al at 1.75 to 1.87 Å. At a charge of +1, it has 1 O at 1.58 Å and 3 Al at 1.91 to 1.99 Å, where O had 3 Al at 1.75 to 1.87 Å, and lies 0.5 Å off the site.", "At a charge of −1 the defect can capture a hole from the valence-band top, which frees 3.42 eV. The atoms then move, by 1.2 amu^½ Å in mass-weighted distance, and give 1.24 eV to phonons, so the emission peaks at 2.18 eV. Of that relaxation, 0.44 eV is the correction for the cell's size, mostly for the ions' polarisation beyond it. The motion and its forces are only those within the cell. By the forces that set off that motion, the phonons' mean energy is 84 meV, and so the Huang–Rhys factor is 15. That makes the band 0.76 eV wide at half its height in the cold, and 0.79 eV at 300 K. The two states' parabolas cross 0.96 eV up, which is the classical barrier to capture without light. Any error in HSE06's gap passes into these energies. Stiff modes rule the phonons' mean energy, so the Huang–Rhys factor is a lower bound. The hole is taken from its band's edge, though by this method it first traps itself in this crystal, by 0.68 eV, which would lower the zero-phonon line by as much. In our tests in GaN, this method's emission peaks were 0.15 to 0.9 eV too low.", "The levels on the other sites are only for information, and are from r²SCAN's energies in the first supercell, counted from HSE06's valence-band top. On O2 it costs 0.46 eV less in mid-gap, and has (+1/0) at 1.10 eV; (0/−1) at 2.04 eV. On O1 it costs 0.13 eV more in mid-gap, and has (+3/+2) at 0.11 eV; (+2/0) at 1.03 eV; (0/−1) at 3.22 eV.", "N₂ and O₂ are taken as no richer than at 1000 K and 1 bar, and all else is at 0 K. With the Fermi level less than 0.94 eV below the conduction-band bottom its energy is below zero, so it would form until it had pushed the Fermi level back.", "The remaining notes are on the crystal's structure and ground state.", "The crystal lies 21 meV per atom above another structure of this formula, a measured one (COD 2300448) in space group R-3c."]}, "run_times": {"this_property": ["Our DFT code, r²SCAN single point, 5 runs: from 4 s (10 atoms, 96 k-points) to 84 s (100 atoms, 1 k-point, spin-polarised) on 4 vCPUs, summing to 2.8 min.", "Our DFT code, HSE06 single point with band energies (10 atoms, 80 k-points, bands at 3 k-points): 26 s on 16 vCPUs (AMD EPYC).", "Our DFT code, r²SCAN single point with band energies (10 atoms, 200 k-points, bands at 4 k-points): 7 s on 4 vCPUs (AMD EPYC).", "Our DFT code, r²SCAN DFPT Γ-point phonons, permittivity and Born charges with their ground state (10 atoms, 96 k-points, further k-points of its own for the field's response): 26 s on 4 vCPUs (Intel Xeon 6975P-C).", "pydefect, finite-size charge corrections, 67 runs: 2 to 4 s each on 4 vCPUs, summing to 2.5 min.", "Its runs, timed or not, include those on the perfect crystal, and any on an element, but not those behind its hull of competing phases."]}}